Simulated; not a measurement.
{"formula": "In4SnBr6", "space_group": "P4/mnc", "property": "orbital make-up of the electronic states", "method": {"name": "r²SCAN+rVV10, with Löwdin's projections of the states", "program": "our DFT code", "known_error": "In our tests on 61 crystals, our DFT code and VASP agreed within 0.05 eV on a centre and 1 point on a share nine times in ten, but another choice of orbitals often changes a share by 10 to 60% of itself, and typically moves a centre by 0.1 eV, or by 0.3 for an early metal's d and 0.7 for a metal's p."}, "notes": ["Our DFT code projects the states on free atoms' orbitals, made orthogonal by Löwdin's method, and our own script averages over energy, so counts and shares are approximate.", "A shell's centre is the mean energy of the middle 80% of its filled states, over all its element's atoms, and its marks are the means around their 10% and 90% points. Its count includes its share of the bonds, so a formally empty shell has one too.", "Energies are from the valence-band top, and states are counted down to −17 eV. A shell may have gaps between its marks, so its centre is a mean and needn't be a level. Weight in a distant band can pull a mark far out, and the centre too.", "The shares of the highest filled and the lowest empty state are means over any states that are degenerate with them. Those within 0.3 eV can differ, since a flatter band nearby can outweigh that state.", "The rest of the states lies in shells that aren't named, such as most elements' outer s, or in no orbital, as between the atoms.", "These states are calculated without spin–orbit coupling, which would split Br 4p, In 5p and Sn 5p.", "The remaining notes are on the crystal's structure and ground state.", "The gap of a halide in r²SCAN+rVV10 is typically 25 to 35% too narrow, by our tests."], "values": {"filled_shells": {"In 5s": {"electrons_per_atom": 1.9, "centre_eV": -2.85, "lower_mark_eV": -5.1, "upper_mark_eV": -0.5}, "In 5p": {"electrons_per_atom": 0.9, "centre_eV": null, "lower_mark_eV": null, "upper_mark_eV": -1.5}, "Sn 5s": {"electrons_per_atom": 1.9, "centre_eV": -5.05, "lower_mark_eV": -7.4, "upper_mark_eV": -0.1}, "Sn 5p": {"electrons_per_atom": 1.5, "centre_eV": null, "lower_mark_eV": null, "upper_mark_eV": -2.5}, "Br 4p": {"electrons_per_atom": 5.3, "centre_eV": -2.68, "lower_mark_eV": -4.5, "upper_mark_eV": -1.1}}, "shares_within_0.3_eV_of_the_valence_band_top_percent": {"Br 4p": 62, "Sn 5s": 21, "In 5s": 13, "In 5p": 2, "the rest": 1}, "shares_within_0.3_eV_of_the_conduction_band_bottom_percent": {"In 5p": 73, "In 5s": 11, "Br 4p": 5, "Sn 5p": 1, "the rest": 11}, "shares_of_the_highest_filled_state_percent": {"Br 4p": 63, "Sn 5s": 21, "In 5s": 14, "In 5p": 1, "the rest": 1}, "shares_of_the_lowest_empty_state_percent": {"In 5p": 76, "In 5s": 11, "Br 4p": 2, "the rest": 11}}, "structure": {"cell": {"a": 8.505, "c": 9.575}, "sites": [["In", "8g", 0.1473, 0.6473, 0.25], ["Sn", "2a", 0, 0, 0], ["Br", "4e", 0, 0, 0.3029], ["Br", "8h", 0.1552, 0.3125, 0]], "relaxed_in": "r²SCAN+rVV10", "starting_structure": "a calculated one from the Alexandria database"}, "ground_state": {"method": "r²SCAN+rVV10", "program": "our DFT code", "energy_above_hull_meV_per_atom": 37, "magnetic_order": "none"}, "notes_on_the_results": {"notes": ["Part of In 5p lies far down, among the s bands, which pull its lower mark down to −15.0 eV, and can pull its centre too, which comes out at −4.60 eV, so neither is given as a value.", "Part of Sn 5p lies far down, among the s bands, which pull its lower mark down to −14.4 eV, and can pull its centre too, which comes out at −4.79 eV, so neither is given as a value."]}, "run_times": {"this_property": ["Our DFT code, r²SCAN+rVV10 single point with density of states (22 atoms, 3×3×3 k-mesh, 294-point k-mesh for the density of states): 40 s on 16 vCPUs (Intel Xeon)."]}}